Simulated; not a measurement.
{"conductor": "Zr (hcp)", "boundary": "(31-44) twin boundary", "disorientation_deg": 67, "series": ["The resistance of grain boundaries in Zr (hcp): twins by 180° about the boundary's normal", "The resistance of the (31-44) twin boundary in hcp conductors"], "method": "Landauer transmission at zero bias between two semi-infinite perfect crystals, from plane-wave PAW DFT in our DFT code, in r²SCAN, PBEsol and LAK (the meta-GGA of Lebeda, Aschebrock and Kümmel), all on one structure. The junction's potential comes from a slab of 166 atoms, with about 15 Å or more of each crystal, k-points that span 38 Å or more, a Gaussian smearing of 0.1 eV and no search for lower electronic states. Each crystal's potential comes from a bulk run of its own. The plane waves fade out smoothly around 300 eV in r²SCAN, 300 eV in PBEsol and 570 eV in LAK. The conductance per area, G, is averaged over the electrons' energies at 300 K, with the atoms at rest, and is summed over 541 inequivalent k-points in r²SCAN, which the program refined. With G₁ and G₂ the perfect crystals' ballistic conductances, the specific resistance is 1/G − (1/G₁ + 1/G₂)/2, a formula that takes the arriving electrons' directions to be randomised. 1 fΩ m² is 10⁻¹⁵ Ω m². In r²SCAN, PBEsol and LAK we left out the program's second self-consistent run, at 300 K and on refined k-points.", "structure_found_by": "The clean boundary is flat, ordered and at 0 K. 4,402 trials on interatomic potentials, ranked by the learned potential PET-MAD, proposed its forms. r²SCAN relaxed the best in a periodic bicrystal, whose boundaries are about 13 Å apart, and this is the lowest that ended soundly, or the simplest that ties with it. It was then set between two perfect crystals at r²SCAN's lattice, which were held at the offset of that bicrystal's grains, and r²SCAN relaxed the 25 Å between them again, in a slab with about 7 Å or more of each.", "tests": "On 15 ordered grain boundaries in 11 conductors, 25 Å of each crystal in the slab changed the resistance by at most 0.5%. Relaxing a region about 10 Å thicker around each of those boundaries changed its resistance by at most 2%. As a second code, SIESTA with TBtrans repeated 200 of our smaller ordered boundaries in PBEsol, on the same structures and by the same formula. Of those, 95 had a guest, and 183 were drawn at random. It gave no result on 2 more. Our DFT code's whole resistance differed from SIESTA's by a median 1.3%, and by at most 20%.", "lab_check": "This method missed its lab check. As a share of what measured polycrystals show for each boundary crossed, which is itself uncertain by up to twofold, the median resistance of clean coincidence boundaries was about 90% in Al, 20% in Cu and 20% in Ni. Against less certain measurements it was about 50% in Au and 80% in Mo. Aluminium's coherent twin resisted 9 times as much as in its one measurement, in each of two programs. Earlier studies by this method missed too, as real boundaries in bulk metals resisted more than the calculated ones.", "doubts": ["Some of these results are doubtful; see the notes after them."], "results": {"r²SCAN": {"specific_resistance_fOhm_m2": 2.82, "conductance_per_fOhm_m2": 0.2101, "perfect_crystal's_ballistic_conductance_per_fOhm_m2": 0.515, "percent_of_channels_reflected": 59.2, "program's_estimate_of_the_k_sum's_error_in_the_conductance_percent": 0.7}, "PBEsol": {"specific_resistance_fOhm_m2": 2.79, "conductance_per_fOhm_m2": 0.2165, "perfect_crystal's_ballistic_conductance_per_fOhm_m2": 0.548, "percent_of_channels_reflected": 60.5, "program's_estimate_of_the_k_sum's_error_in_the_conductance_percent": 0.8}, "LAK": {"specific_resistance_fOhm_m2": 2.89, "conductance_per_fOhm_m2": 0.2039, "perfect_crystal's_ballistic_conductance_per_fOhm_m2": 0.496, "percent_of_channels_reflected": 58.9, "program's_estimate_of_the_k_sum's_error_in_the_conductance_percent": 0.7}}, "range_across_methods_as_percent_of_their_mean": 3.4, "resistivity_that_one_such_boundary_across_a_line_every_10_nm_would_add_uOhm_cm": {"r²SCAN": 28.2, "PBEsol": 27.9, "LAK": 28.9}, "copper_calculated_likewise": {"boundary": "Σ5 (210)[001] symmetric tilt boundary", "specific_resistance_fOhm_m2": {"r²SCAN": 0.142, "PBEsol": 0.14, "LAK": 0.146}, "this_boundary's_over_that": {"r²SCAN": 20, "PBEsol": 20, "LAK": 20}}, "the_boundary": {"about": "In r²SCAN, for the clean boundary in the periodic bicrystal. A bond joins atoms within 3.9 Å. An atom is disturbed if its neighbours lie, as a root mean square, over a tenth of the shortest bond from their places in either grain. The grains are distorted even in their middles, so the bicrystal's two boundaries interact. ", "lattice_constants_A": [3.245, 3.245, 5.154], "energy_J_m2": 0.689, "excess_volume_A3_per_A2": 0.05, "repeat's_area_A2": 70.5, "the_boundary's_plane_is": "no mirror or glide plane", "disturbed_atoms_per_nm2": 31.2, "net_bonds_missing_per_nm2": 1.4, "shortest_distances_A": {"bicrystal": {"Zr–Zr": 2.8}, "bulk": {"Zr–Zr": 3.19}}}, "its_electrons": {"method": "r²SCAN", "percent_reflected_at_0.15_eV_below_the_Fermi_level_at_it_and_0.15_eV_above": [58, 59, 61]}, "structure": {"repeat_in_the_plane_A": [[6.0905, 0.0, 0.0], [1.729, 11.5719, 0.0]], "lower_crystal": {"fills_the_heights_below_A": 0.8, "vectors_A": [[-6.0905, 0.0, 0.0], [-1.729, -11.5719, 0.0], [0.8645, 3.0559, 0.6669]], "atoms_A": [["Zr", 6.176, 1.72, 6.913], ["Zr", 8.357, -0.426, 6.024]]}, "atoms_between_A": [["Zr", 3.576, 8.937, 0.899], ["Zr", 5.755, 1.324, 1.33], ["Zr", 2.703, 0.414, 1.558], ["Zr", 6.616, 4.388, 2.026], ["Zr", 3.573, 3.481, 2.236], ["Zr", 1.404, 7.441, 2.673], ["Zr", 4.445, 6.538, 2.912], ["Zr", 2.267, 10.479, 3.367], ["Zr", 5.303, 9.58, 3.585], ["Zr", 1.399, 1.972, 3.993], ["Zr", 4.439, 1.066, 4.188], ["Zr", 2.27, 5.033, 4.7], ["Zr", 5.306, 4.127, 4.933], ["Zr", 3.14, 8.096, 5.376], ["Zr", 6.19, 7.177, 5.539], ["Zr", 4.013, 11.168, 6.036], ["Zr", 7.038, 10.259, 6.279], ["Zr", 3.102, 2.588, 6.633], ["Zr", 6.132, 1.704, 6.839], ["Zr", 4.007, 5.706, 7.391], ["Zr", 0.939, 4.834, 7.607], ["Zr", 4.909, 8.712, 7.991], ["Zr", 1.835, 7.782, 8.257], ["Zr", 2.707, 10.873, 8.869], ["Zr", 4.002, 0.268, 8.871], ["Zr", 4.82, 3.274, 9.191], ["Zr", 1.726, 2.347, 9.438], ["Zr", 5.662, 6.393, 10.23], ["Zr", 2.619, 5.402, 10.259], ["Zr", 6.647, 9.429, 10.58], ["Zr", 3.593, 8.673, 10.812], ["Zr", 5.762, 0.712, 11.545], ["Zr", 3.407, 2.92, 11.783], ["Zr", 6.478, 3.721, 11.915], ["Zr", 4.419, 11.446, 11.902], ["Zr", 1.94, 7.085, 12.697], ["Zr", 5.526, 8.726, 13.184], ["Zr", 4.985, 5.846, 13.412], ["Zr", 2.2, 10.12, 13.997], ["Zr", 2.353, 4.422, 14.034], ["Zr", 1.428, 1.531, 14.197], ["Zr", 4.6, 2.336, 14.284], ["Zr", 5.277, 11.087, 15.018], ["Zr", 7.133, 7.29, 15.479], ["Zr", 4.043, 7.944, 15.654], ["Zr", 6.266, 4.154, 16.124], ["Zr", 3.28, 5.133, 16.562], ["Zr", 5.719, 1.043, 16.831], ["Zr", 2.678, 2.084, 16.901], ["Zr", 6.343, 9.515, 17.372], ["Zr", 3.305, 10.445, 17.428], ["Zr", 5.583, 6.533, 18.132], ["Zr", 2.497, 7.471, 18.372], ["Zr", 4.68, 3.459, 18.828], ["Zr", 1.599, 4.317, 19.009], ["Zr", 3.808, 0.394, 19.346], ["Zr", 0.811, 1.324, 19.682], ["Zr", 4.684, 8.985, 20.054], ["Zr", 1.635, 9.888, 20.246], ["Zr", 3.799, 5.87, 20.761], ["Zr", 6.837, 6.799, 21.005], ["Zr", 2.974, 2.819, 21.464], ["Zr", 6.009, 3.748, 21.665], ["Zr", 3.824, 11.333, 22.099], ["Zr", 5.145, 0.666, 22.274], ["Zr", 2.958, 8.294, 22.718], ["Zr", 6.012, 9.202, 22.969], ["Zr", 2.093, 5.24, 23.433], ["Zr", 5.131, 6.135, 23.65], ["Zr", 1.219, 2.176, 24.093], ["Zr", 4.268, 3.077, 24.329], ["Zr", 2.086, 10.699, 24.758], ["Zr", 3.406, 0.042, 24.977], ["Zr", 1.221, 7.642, 25.421], ["Zr", 4.269, 8.556, 25.637], ["Zr", 6.451, 4.585, 26.094]], "upper_crystal": {"fills_the_heights_above_A": 26.196, "vectors_A": [[6.0905, 0.0, 0.0], [1.729, 11.5719, 0.0], [-0.8645, -3.0559, 0.6669]], "atoms_A": [["Zr", 1.643, 9.852, 20.305], ["Zr", -0.537, 11.998, 19.416]]}}, "notes_on_the_results": {"doubts": ["Few or none of the search's random starts led straight to this form, so a lower one may well exist.", "The bicrystal in which it was searched was distorted even in its grains' middles, so thicker grains may have another form."]}, "run_times": ["r²SCAN relaxation between two leads, in our DFT code (118 atoms): 444 s on 32 vCPUs (AMD EPYC 9755).", "r²SCAN transmission in our DFT code (166 atoms): 243 s on one H100.", "PBEsol transmission in our DFT code (166 atoms): 222 s on one H100.", "LAK transmission in our DFT code (166 atoms): 435 s on one H100."]}